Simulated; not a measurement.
{"formula": "ZrTaCu2Ge4", "space_group": "P4mm", "property": "Bader charges", "method": {"name": "r²SCAN, with Bader's analysis of the density", "program": "our DFT code", "known_error": "In our tests on over 100 crystals, our DFT code's and VASP's mean charges of an element differed by 0.01 e in the median, and by about 0.3 e at most, in perchlorates, where our DFT code's match a calculation with all the electrons."}, "notes": ["Sites are numbered by element in the order of the structure's list, and are given only where an element's atoms differ by 0.05 e or more.", "A Bader charge is not an oxidation state: in a salt it's usually smaller, and in an alloy it also counts how the atoms share the space.", "Our own script averages the atoms' charges, and gives any maximum of the density on a bond between two like atoms of a non-metal or metalloid to those atoms.", "Electrons between the atoms, as in an electride, count as an atom's unless the density has a maximum there.", "The values leave out spin–orbit coupling."], "structure": {"cell": {"a": 3.715, "c": 9.115}, "sites": [["Zr", "1a", 0, 0, 0], ["Ta", "1b", 0.5, 0.5, 0.4646], ["Cu", "2c", 0.5, 0, 0.7272], ["Ge", "1a", 0, 0, 0.5514], ["Ge", "1b", 0.5, 0.5, 0.9048], ["Ge", "2c", 0.5, 0, 0.2398]], "relaxed_in": "r²SCAN", "starting_structure": "a calculated one from the Open Quantum Materials Database"}, "values": {"mean_charges_e": {"Zr": 1.5, "Ta": 1.17, "Cu": -0.12, "Ge": -0.61}, "charges_of_unlike_sites_e": {"Ge1": -0.65, "Ge2": -0.8, "Ge3": -0.49}, "mean_basin_volumes_Å3": {"Zr": 14.0, "Ta": 15.0, "Cu": 12.4, "Ge": 18.0}}, "ground_state": {"method": "r²SCAN", "program": "our DFT code", "energy_above_hull_meV_per_atom": 2, "magnetic_order": "none"}, "run_times": {"this_property": ["Our DFT code, r²SCAN single point with Bader charges (8 atoms, 726 k-points): 40 s on 4 vCPUs (AMD EPYC)."]}}